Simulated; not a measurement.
{"material": "amorphous Si₉₀B₁₀ oxynitride with 81% N", "family": "silicate glasses and oxynitrides", "design": {"base": "Si", "second": "B", "second_percent": 10, "third": null, "third_percent": 0, "fourth": null, "fourth_percent": 0, "nitrogen": 81}, "nominal_atomic_percent": {"B": 4.19, "N": 47.08, "O": 11.04, "Si": 37.69}, "method": "The learned potential PET-MAD-S 1.6 cooled 6 melts of about 99 atoms (starting temperature 4000 to 4300 K) at 110 to 120 K/ps, with its pressure corrected to DFT's, to 45% of their starting temperature, and then to 300 K in a few ps. r²SCAN+rVV10 then relaxed each glass's atoms and volume at 0 K. Springs kept the hot anions from pairing. So fast a quench leaves more disorder than a real glass has, and the composition may really crystallise or unmix. VASP then calculated the cells in r²SCAN+rVV10 at one k-point, without spin. A cell counts as relaxed if no force is over 0.15 eV/Å. A learned potential proposes how the ions follow a strain or a field, and directions in which it slides are pinned. That can leave one cell's modulus a fifth too high. The moduli are Voigt's averages, an upper bound. Neighbours are counted within 1.32 times the cation's usual distance to its three nearest anions, and their means are over the cations. The mean bond length averages each kind of bond's median. The formation energy is from the elements' crystals and molecules, whose runs had their own cutoff and k-meshes, with no correction. The electrons' responses are plain r²SCAN's. The spectrum is of independent electrons on a finer mesh, with the empty bands raised by HSE06's shift. Tauc's line is fitted where α is 30,000 to 200,000 per cm, and no gap is given where it ends well below the cells' lowest transitions. The index is at 633 nm, from ε∞ in a finite field, with that spectrum's dispersion.", "check_against_measurements": {"summary": "Against measurements on dense films and bulk glasses of oxides and oxynitrides, this method's mean error, and its root-mean-square error in a change, were: density 1% low and 5% (45 cases); Young's modulus 18% low and 21% (29 cases); index 1% high and 3% (34 cases); dielectric constant κ 3% low and 37% (76 cases); Tauc gap 13% low and 23% (31 cases, and 1 with no value). Over amorphous materials of all sorts, they were 1% high and 2% for 50 bond lengths, and 1% high and 13% for 53 coordination numbers. No formation energy or thermal conductivity was compared.", "properties": {"density": {"bar": "met", "least_change_taken_as_resolved": "12%"}, "Young's modulus": {"bar": "missed, with an error in a change of 21% (23% among films), against a bar of 11% and 64% for predicting no change", "least_change_taken_as_resolved": "26%"}, "refractive index": {"bar": "missed, with an error in a change of 4.1% among films, against a bar of 3.5% and 19% for predicting no change", "least_change_taken_as_resolved": "7%"}, "dielectric constant κ": {"bar": "missed, with an error in a change of 37% (45% among films), against a bar of 15% and 90% for predicting no change", "least_change_taken_as_resolved": "45%"}, "Tauc gap": {"bar": "missed, with an error in a change of 23%, against a bar of 9% and 39% for predicting no change", "least_change_taken_as_resolved": "26%"}, "mean bond length": {"bar": "missed, with an error in a change of 2.7% among films, against a bar of 2% and 22% for predicting no change", "least_change_taken_as_resolved": "4%"}, "mean coordination number": {"bar": "missed, with an error in a change of 13% (15% among films), against a bar of 10% and 69% for predicting no change", "least_change_taken_as_resolved": "17%"}}}, "caution": "Some of these results are doubtful; see the notes after them.", "density_g_per_cm3": {"mean": 2.925, "standard_error": 0.045, "cells": 6}, "youngs_modulus_gpa": {"mean": 225.199, "standard_error": 10.843, "cells": 6}, "refractive_index": {"mean": 1.953, "standard_error": 0.012, "cells": 4}, "static_dielectric_constant": {"mean": 7.823, "standard_error": 0.126, "cells": 4}, "tauc_gap_ev": {"mean": 4.441, "standard_error": 0.215, "cells": 4}, "mean_coordination": {"mean": 3.903, "standard_error": 0.023, "cells": 6}, "mean_bond_length_angstrom": {"mean": 1.705, "standard_error": 0.002, "cells": 6}, "formation_energy_ev_per_atom": {"mean": -1.352, "standard_error": 0.009, "cells": 6}, "reuss_lower_bound_on_youngs_modulus_gpa": 218.34, "neighbours": {"B": {"N": {"number": 2.64, "median_distance_angstrom": 1.455}, "O": {"number": 0.28, "median_distance_angstrom": 1.361}}, "N": {"B": {"number": 0.237, "median_distance_angstrom": 1.455}, "Si": {"number": 2.756, "median_distance_angstrom": 1.741}}, "O": {"B": {"number": 0.108, "median_distance_angstrom": 1.361}, "Si": {"number": 1.938, "median_distance_angstrom": 1.634}}, "Si": {"N": {"number": 3.448, "median_distance_angstrom": 1.741}, "O": {"number": 0.565, "median_distance_angstrom": 1.634}}}, "spectrum": {"note": "Near and below the gap it includes the defect states that so fast a quench leaves.", "photon_energy_ev": [3.4, 3.9, 4.4, 4.9, 5.4, 5.9, 6.4, 6.9, 7.4], "epsilon_2": [0.028, 0.03, 0.095, 0.169, 0.315, 0.618, 1.028, 1.539, 2.063]}, "notes_on_the_results": {"known_limit": "Over the 6 cells of amorphous Si₉₀B₁₀ oxynitride with 81% N, 2 of the 25 B atoms have only two neighbours. The learned potential's fast quench often leaves such atoms, so boron's coordination here, and the properties that depend on it, needn't be a real glass's.", "remarks": ["HSE06's highest filled and lowest empty levels at Γ, which may be a defect's, lie 3.46, 3.87, 3.09, 4.13 eV apart in the cells. It puts the six levels on each side of the gap 0.91 eV further apart, on average, than r²SCAN does.", "Tauc's line is fitted to the cells' mean r²SCAN spectrum of independent electrons, raised by that much, where α is 30,000 to 200,000 cm⁻¹. α first reaches 10,000 cm⁻¹ at 4.40 eV and 100,000 cm⁻¹ at 6.10 eV.", "The cells' own indices are 1.968, 1.946, 1.922, 1.975, and those cells' mean density is 2.925 g/cm³."]}, "run_times": ["melt and quench on the learned potential PET-MAD-S 1.6 (with VASP's single points, to correct its pressure), 6 runs (98 to 100 atoms): 6,317 to 10,569 s each on 4 vCPUs (AMD EPYC, Intel Xeon).", "r²SCAN+rVV10 relaxation in VASP, 6 runs (98 to 100 atoms): 208 to 332 s each on 16 vCPUs (AMD EPYC, Intel Xeon).", "r²SCAN response to a field in VASP, 4 runs (98 atoms): 347 to 963 s each on 16 vCPUs (AMD EPYC, Intel Xeon).", "r²SCAN+rVV10 force constants in VASP, 4 runs (98 atoms): 345 to 566 s each on 16 vCPUs (AMD EPYC, Intel Xeon).", "r²SCAN+rVV10 elastic constants in VASP, 6 runs (98 to 100 atoms): 621 to 816 s each on 16 vCPUs (AMD EPYC).", "HSE06 levels in VASP, 4 runs (98 atoms): 80 to 116 s each on 16 vCPUs (AMD EPYC).", "r²SCAN optical spectrum in VASP, 4 runs (98 atoms): 400 to 654 s each on 16 vCPUs (AMD EPYC)."]}